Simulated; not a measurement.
{"formula": "C4S3Cl4", "space_group": "P-1", "property": "refractive index and optical absorption", "method": {"name": "r²SCAN+rVV10 by independent particles, moved to HSE06's gap, without excitons, local fields, phonons or spin–orbit coupling", "program": "dft", "known_error": "In our tests on three crystals of molecules or rare-gas atoms the refractive index was 6 to 9% too high, partly because their relaxed cells are denser than the measured ones."}, "notes": ["Local fields, which are strong in a molecule or a molecular ion, would lower the index most along its bonds, and can halve the birefringence.", "The onsets rest on HSE06's gap, which is too narrow in such crystals, and leave out excitons, which lower a real edge and so take back much of that error, or reverse it. In our two tests, that gap lay 0.3 and 0.4 eV above the measured edge of absorption.", "Coordinates of k are in the reciprocal axes of the conventional cell."], "caution": "The crystal's structure or ground state is in some doubt; see the notes after the results.", "structure": {"cell": {"a": 7.455, "b": 7.835, "c": 8.564, "alpha": 109.25, "beta": 103.42, "gamma": 97.31}, "sites": [["C", "2i", 0.159, 0.3276, 0.3608], ["C", "2i", 0.1888, 0.3925, 0.5457], ["C", "2i", 0.2251, 0.4669, 0.31], ["C", "2i", 0.2763, 0.5778, 0.625], ["S", "2i", 0.0439, 0.1076, 0.2143], ["S", "2i", 0.1161, 0.2569, 0.653], ["S", "2i", 0.3228, 0.6763, 0.4815], ["Cl", "2i", 0.2174, 0.4519, 0.107], ["Cl", "2i", 0.2589, 0.9644, 0.2298], ["Cl", "2i", 0.3362, 0.7108, 0.8382], ["Cl", "2i", 0.3573, 0.1628, 0.728]], "relaxed_in": "r²SCAN+rVV10", "starting_structure": "a measured one from the Crystallography Open Database"}, "values": {"refractive_index_at_long_wavelengths": 2.0, "electronic_permittivity": 3.99, "refractive_index_at_589_nm": 2.09, "refractive_index_at_589_nm_by_polarisation": {"at 13° from a": 1.9, "nearly perpendicular to the ab plane": 2.05, "at 5° from b": 2.29}, "birefringence_at_long_wavelengths": 0.292, "birefringence_at_589_nm": 0.383, "abbe_number": 13, "onset_of_direct_absorption_at_1_per_μm_eV": 3.05, "onset_above_band_gap_eV": 0.12, "onset_of_direct_absorption_at_10_per_μm_eV": 3.39, "direct_absorption_at_589_nm_per_μm": 0, "efficiency_of_an_ideal_solar_cell_0.5_μm_thick_by_direct_absorption_percent": 3.9}, "ground_state": {"method": "r²SCAN+rVV10", "program": "dft", "energy_above_hull_meV_per_atom": 218, "magnetic_order": "none"}, "notes_on_the_results": {"notes": ["Every transition is moved up by 1.00 eV, which makes the least direct gap 3.03 eV, as in HSE06. The band gap in HSE06 is 2.92 eV, and without phonons nothing is absorbed between the two.", "The transition across r²SCAN+rVV10's least direct gap, at a point near k = (0.14, 0.02, −0.33), is weak: its Kane energy 2|p|²/m is 0.02 eV, as a mean over polarisations. The first transition at that point whose mean Kane energy is 1 eV or more lies 1.66 eV higher.", "The polarisations' onsets lie close together: their spread, from where one reaches 1 per μm to where all do, is 0.07 eV.", "Up to 10 eV, the mean ε₂, smoothed by 0.1 eV, has 5 peaks, of which the lowest in energy and the most prominent are 1.9 at 3.5 eV, 3.8 at 4.7 eV, 4.8 at 5.5 eV and 3.6 at 8.7 eV.", "Sunlight (AM1.5G) offers 2.3 mA/cm² above the band gap of 2.92 eV, of which a film 500 nm thick on a mirror, with no reflection at its front, absorbs 1.6 by direct transitions. With only the radiative loss of a perfect absorber with that gap, a film's efficiency would be 3.9%.", "The remaining notes are on the crystal's structure and ground state.", "In our tests on crystals of molecules, so narrow a gap in r²SCAN+rVV10 was typically 25 to 40% narrower than HSE06's, which may itself be too narrow."]}, "run_times": {"this_property": ["HSE06 single point with band energies (22 atoms, 3×3×3 k-mesh, bands at 8 k-points): 26 s on 32 vCPUs (AMD EPYC).", "r²SCAN+rVV10 single point with independent-particle optics (22 atoms, 48 k-points, 148 bands, k·p interpolation between the k-points): 26 s on 16 vCPUs (AMD EPYC).", "r²SCAN+rVV10 single point with independent-particle optics (22 atoms, 48 k-points, 1 k-point for the optics, 36 empty bands): 19 s on 16 vCPUs (AMD EPYC).", "Together these used 26 vCPU-minutes."]}}